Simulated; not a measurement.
{"formula": "HfTa2P", "space_group": "Cmcm", "property": "orbital make-up of the electronic states", "method": {"name": "r²SCAN, with Löwdin's projections of the states", "program": "our DFT code", "known_error": "In our tests on 61 crystals, our DFT code and VASP agreed within 0.05 eV on a centre and 1 point on a share nine times in ten, but another choice of orbitals often changes a share by 10 to 60% of itself, and typically moves a centre by 0.1 eV, or by 0.3 for an early metal's d and 0.7 for a metal's p."}, "notes": ["Our DFT code projects the states on free atoms' orbitals, made orthogonal by Löwdin's method, and our own script averages over energy, so counts and shares are approximate.", "A shell's centre is the mean energy of the middle 80% of its filled states, over all its element's atoms, and its marks are the means around their 10% and 90% points. Its count includes its share of the bonds, so a formally empty shell has one too.", "Energies are from the Fermi level, and states are counted down to −17 eV. A shell may have gaps between its marks, so its centre is a mean and needn't be a level. Weight in a distant band can pull a mark far out, and the centre too.", "Densities of states are of both spins, and are converged to about 5%, except beside narrow peaks and in dips. Those at the Fermi level are averaged over about 0.1 eV, so beside a steep edge they take in its tail.", "The rest of the states lies in shells that aren't named, such as most elements' outer s, or in no orbital, as between the atoms. Most metals' empty p shells aren't projected on, so their neighbours' counts and shares take in part of that weight.", "These states are calculated without spin–orbit coupling, which would split Hf 5d and Ta 5d."], "values": {"filled_shells": {"Hf 5d": {"electrons_per_atom": 3.1, "centre_eV": -2.18, "lower_mark_eV": -6.2, "upper_mark_eV": -0.6}, "Ta 5d": {"electrons_per_atom": 4.1, "centre_eV": -2.34, "lower_mark_eV": -6.2, "upper_mark_eV": -0.6}, "P 3p": {"electrons_per_atom": 3.6, "centre_eV": -5.12, "lower_mark_eV": -6.8, "upper_mark_eV": -2.3}}, "states_at_the_fermi_level_per_eV_per_atom": 0.39, "mean_states_per_eV_per_atom_in_ranges_from_the_fermi_level": {"−1.5 to 0 eV": 0.77, "−0.3 to 0 eV": 0.4, "0 to 0.3 eV": 0.34, "0 to 1.5 eV": 0.48}, "shares_at_the_fermi_level_percent": {"Ta 5d": 65, "Hf 5d": 25, "P 3p": 2, "the rest": 7}, "states_at_the_fermi_level_per_eV_per_atom_of_its_element": {"Hf 5d": 0.4, "Ta 5d": 0.51, "P 3p": 0.036}}, "structure": {"cell": {"a": 3.503, "b": 9.871, "c": 7.952}, "sites": [["Hf", "4c", 0, 0.0432, 0.25], ["Ta", "8f", 0, 0.3527, 0.0534], ["P", "4c", 0, 0.7553, 0.25]], "relaxed_in": "r²SCAN", "starting_structure": "a calculated one from the Alexandria database"}, "ground_state": {"method": "r²SCAN", "program": "our DFT code", "energy_above_hull_meV_per_atom": 3, "magnetic_order": "none"}, "notes_on_the_results": {"notes": ["Within 1.5 eV of the Fermi level the density of states, per eV and atom and averaged over about 0.1 eV, is highest (1.27) at −0.95 eV. Within 1.5 eV of the Fermi level it is lowest (0.30) at +0.30 eV."]}, "run_times": {"this_property": ["Our DFT code, r²SCAN single point with density of states (8 atoms, 605 k-points, 3,600-point k-mesh for the density of states): 35 s on 16 vCPUs (AMD EPYC)."]}}